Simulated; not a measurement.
{"formula": "Pr8CoGa3", "space_group": "P6_3mc", "property": "Bader charges", "method": {"name": "r²SCAN, with Bader's analysis of the density", "program": "our DFT code", "known_error": "In our tests on ten compounds of lanthanides with 4f in the core, our DFT code's charge on the lanthanide was 0.03 to 0.08 e higher than VASP's, and no other element's differed by more."}, "notes": ["Sites are numbered by element in the order of the structure's list, and are given only where an element's atoms differ by 0.05 e or more.", "A Bader charge is not an oxidation state: in a salt it's usually smaller, and in an alloy it also counts how the atoms share the space.", "Our own script averages the atoms' charges, and gives any maximum of the density on a bond between two like atoms of a non-metal or metalloid to those atoms.", "Electrons between the atoms, as in an electride, count as an atom's unless the density has a maximum there.", "The remaining notes are on the crystal's structure and ground state.", "Pr is calculated as trivalent, with its 4f electrons held in the core, so their moment and levels are left out. Its PAW file is pslibrary's, regenerated with an added f projector that was set by agreement with VASP.", "r²SCAN can give a metal moments that are too large, or that the real one lacks, and can choose the wrong order."], "caution": "The crystal's structure or ground state is in some doubt; see the notes after the results.", "values": {"mean_charges_e": {"Pr": 0.94, "Co": -1.98, "Ga": -1.86}, "charges_of_unlike_sites_e": {"Pr1": 0.97, "Pr2": 0.92, "Pr3": 0.96, "Pr4": 0.93}, "mean_basin_volumes_Å3": {"Pr": 26.0, "Co": 28.2, "Ga": 35.1}}, "structure": {"cell": {"a": 10.52, "c": 7.131}, "sites": [["Pr", "2a", 0, 0, 0], ["Pr", "2b", "1/3", "2/3", 0.1066], ["Pr", "6c", 0.1704, 0.8296, 0.7838], ["Pr", "6c", 0.4629, 0.5371, 0.4864], ["Co", "2b", "1/3", "2/3", 0.7186], ["Ga", "6c", 0.1645, 0.8355, 0.2385]], "relaxed_in": "r²SCAN", "starting_structure": "a calculated one from the Materials Project"}, "ground_state": {"method": "r²SCAN", "program": "our DFT code", "energy_above_hull_meV_per_atom": 0, "magnetic_order_without_4f_moments": "ferrimagnetic", "kind_of_order_is_decided_in_this_method": false}, "notes_on_the_results": {"notes": ["The remaining notes are on the crystal's structure and ground state.", "The magnetic order is undecided, since the lowest states are too close to rank with confidence."]}, "run_times": {"this_property": ["Our DFT code, r²SCAN single point with Bader charges (24 atoms, 200 k-points, spin-polarised): 4.1 min on 16 vCPUs (AMD EPYC)."]}}